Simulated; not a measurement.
{"formula": "Nb3MoTe8", "space_group": "Pm", "property": "electric field gradients and quadrupole couplings", "method": {"name": "r²SCAN+rVV10", "program": "dft", "known_error": "In our tests on 74 crystals, none a known magnet or with a U, 83 quadrupole couplings lay typically 10% from the measured ones, but small ones can be far off, and in four salts with nearly degenerate d orbitals Fe's Mössbauer splittings were mostly 1.6 to 3 times too large."}, "notes": ["The gradients are for atoms at rest. Vzz is the tensor's principal value of largest size. A coupling is the size of eQVzz/h, for the isotope's tabulated quadrupole moment Q (Stone, IAEA, INDC(NDS)-0833, 2021). A site's number counts its element's sites in the structure's order.", "Spin–orbit coupling is left out, which can move the gradients at and beside Te. In our tests it moved some heavy elements' by next to nothing, and Bi's in Bi₂Se₃ by over half.", "The gradients are those of the magnetic state, whose order, uneven filling of the orbitals or slight distortion can give a site a gradient or an asymmetry that the structure's symmetry forbids. Where it makes a site's atoms differ, the largest is given. An NQR line leaves out the hyperfine field of that order, which would split it.", "The remaining notes are on the crystal's structure and ground state.", "r²SCAN+rVV10 can give a metal moments that are too large, or that the real one lacks, and can choose the wrong order."], "caution": "Some of these results are doubtful; see the notes after them.", "structure": {"cell": {"a": 6.337, "b": 3.665, "c": 14.031, "beta": 98.65}, "sites": [["Nb", "1a", 0, 0, 0], ["Nb", "1a", 0.4893, 0, 0.4995], ["Nb", "1b", -0.0142, 0.5, 0.4998], ["Mo", "1b", 0.4744, 0.5, 1.0004], ["Te", "1a", 0.1101, 0, 0.3685], ["Te", "1a", 0.1981, 0, 0.6314], ["Te", "1a", 0.609, 0, 0.8756], ["Te", "1a", 0.6924, 0, 0.1253], ["Te", "1b", 0.1137, 0.5, 0.8673], ["Te", "1b", 0.2016, 0.5, 0.1336], ["Te", "1b", 0.6107, 0.5, 0.3671], ["Te", "1b", 0.6986, 0.5, 0.633]], "relaxed_in": "r²SCAN+rVV10", "starting_structure": "a guess, made by putting other elements into another crystal's structure, and relaxing or resizing it with learned potentials"}, "values": {"sites": {"Nb1": {"Vzz_1e21_V_per_m2": -8.02, "asymmetry": 0.29, "Vzz_axis": "at 49° to its shortest bond (to Te)", "isotope": "93Nb", "quadrupole_coupling_size_MHz": 62.1, "highest_NQR_line_MHz": 10.3}, "Nb2": {"Vzz_1e21_V_per_m2": -7.41, "asymmetry": 0.05, "Vzz_axis": "at 49° to its shortest bond (to Te)", "isotope": "93Nb", "quadrupole_coupling_size_MHz": 57.4, "highest_NQR_line_MHz": 9.56}, "Nb3": {"Vzz_1e21_V_per_m2": -7.62, "asymmetry": 0.18, "Vzz_axis": "at 49° to its shortest bond (to Te)", "isotope": "93Nb", "quadrupole_coupling_size_MHz": 59.0, "highest_NQR_line_MHz": 9.8}, "Mo": {"Vzz_1e21_V_per_m2": -7.41, "asymmetry": 0.21, "isotope": "95Mo", "quadrupole_coupling_size_MHz": 3.94, "highest_NQR_line_MHz": 1.17}, "Te1": {"Vzz_1e21_V_per_m2": -10.3, "asymmetry": 0.11}, "Te2": {"Vzz_1e21_V_per_m2": -9.46, "asymmetry": 0.14}, "Te3": {"Vzz_1e21_V_per_m2": -18.5, "asymmetry": 0.43}, "Te4": {"Vzz_1e21_V_per_m2": -17.1, "asymmetry": 0.43}, "Te5": {"Vzz_1e21_V_per_m2": 11.4, "asymmetry": 0.99}, "Te6": {"Vzz_1e21_V_per_m2": 11.0, "asymmetry": 0.94}, "Te7": {"Vzz_1e21_V_per_m2": -10.9, "asymmetry": 0.03}, "Te8": {"Vzz_1e21_V_per_m2": -10.6, "asymmetry": 0.03}}}, "ground_state": {"method": "r²SCAN+rVV10", "program": "dft", "energy_above_hull_meV_per_atom": 10, "magnetic_order": "antiferromagnetic"}, "notes_on_the_results": {"notes": ["By Löwdin's projections, Nb1's d orbitals hold 4.35 electrons, and dxy + dx²−y² − (dxz + dyz)/2 − dz² is −0.11, with z along the axis of Vzz; Nb2's d orbitals hold 4.31 electrons, and dxy + dx²−y² − (dxz + dyz)/2 − dz² is −0.11, with z along the axis of Vzz; Nb3's d orbitals hold 4.31 electrons, and dxy + dx²−y² − (dxz + dyz)/2 − dz² is −0.12, with z along the axis of Vzz. These counts move charge from anions to cations, so they compare only between sites with like neighbours, and to about 0.03 electron. A positive imbalance makes Vzz more positive, but uneven p orbitals, which aren't counted, often outweigh it.", "At Mo, Te1, Te2, Te3, Te4, Te5, Te6, Te7 and Te8, a coarser mesh of k-points may change the gradient by up to a quarter, or by 0.04 × 10²¹ V/m² where it is small.", "Where the asymmetry is near 1, Vzz's sign and axis say little."]}, "run_times": {"this_property": ["r²SCAN+rVV10 single point with electric field gradients, 2 runs (24 atoms, spin-polarised): 3.3 min (140 k-points) and 6.1 min (300 k-points) on 16 vCPUs (AMD EPYC).", "r²SCAN+rVV10 single point (24 atoms, 144 k-points, spin-polarised): 3.9 min on 16 vCPUs (AMD EPYC).", "Together these used 3.5 vCPU-hours."]}}